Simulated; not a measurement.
{"formula": "CsAg2CuS2", "space_group": "C2/m", "property": "band gap", "method": {"name": "HSE06, without phonons or spin–orbit coupling, but for the values that name the coupling", "program": "dft", "known_error": "In our tests on 80 compounds of Cu or Ag, HSE06 missed the measured gap by 0.35 eV on average, and was usually too narrow."}, "notes": ["HSE06's band edges were sought on its k-mesh, at points where the ground state's bands lie at or near their edges, and where its own levels pointed to a narrower gap. So a place that symmetry doesn't fix is usually taken from those bands, and is only rough.", "Coordinates of k are in the reciprocal axes of the conventional cell."], "structure": {"cell": {"a": 9.531, "b": 5.839, "c": 6.102, "beta": 91.91}, "sites": [["Cs", "2a", 0, 0, 0], ["Ag", "4f", 0.25, 0.25, 0.5], ["Cu", "2d", 0, 0.5, 0.5], ["S", "4i", 0.3477, 0, 0.234]], "relaxed_in": "r²SCAN+rVV10", "starting_structure": "a calculated one from the Open Quantum Materials Database"}, "values": {"band_gap_eV": 2.64, "gap_type": "indirect", "valence_top_at": "zone-boundary point k = (0, 0, 0.5)", "conduction_bottom_at": "zone-boundary point k = (1, 0, 0)", "least_direct_gap_eV": 3.16, "least_direct_gap_at": "near k = (0, 0, 0.25)", "band_gap_with_spin_orbit_eV": 2.63}, "ground_state": {"method": "r²SCAN+rVV10", "program": "dft", "energy_above_hull_meV_per_atom": 30, "band_gap_eV": 1.88, "magnetic_order": "none"}, "notes_on_the_results": {"notes": ["The gap with spin–orbit coupling is HSE06's, less the 0.01 eV that the coupling takes from the gap in r²SCAN on this structure."]}, "run_times": {"this_property": ["HSE06 single point with band energies (6 atoms, 4×4×4 k-mesh, bands at 1 k-point): 12 s on 16 vCPUs (Intel Xeon).", "r²SCAN single point, 2 runs (6 atoms): 6 s (60 k-points) and 23 s (245 k-points) on 4 vCPUs.", "r²SCAN single point with band energies, 3 runs (6 atoms, 60 k-points): from 6 s (bands at 30 k-points) to 11 s (bands at 10 k-points) on 4 vCPUs (Intel Xeon), summing to 27 s.", "r²SCAN+SOC single point with band energies (6 atoms, 60 k-points, with a search for the band edges over many further k-points): 11 s on 16 vCPUs (Intel Xeon).", "Together these used 9.9 vCPU-minutes.", "Of these, the runs added for a study of the band edges with spin–orbit coupling (methods run: r²SCAN, r²SCAN+SOC) used 6.7 vCPU-minutes.", "A calculation may also rest on runs that weren't added for it."]}}